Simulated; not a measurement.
{"formula": "C9H14N4NiS4", "space_group": "P-1", "property": "band gap", "method": {"name": "HSE06, without phonons or spin–orbit coupling, but for the values that name the coupling", "program": "dft", "known_error": ""}, "notes": ["Coordinates of k are in the reciprocal axes of the conventional cell."], "structure": {"cell": {"a": 7.554, "b": 8.694, "c": 11.064, "alpha": 105.37, "beta": 103.74, "gamma": 96.82}, "sites": [["Ni", "2i", 0.1689, 0.386, 0.4227], ["C", "2i", 0.0207, 0.7289, 0.2263], ["C", "2i", 0.0887, 0.7425, 0.8326], ["C", "2i", 0.1042, 0.6544, 0.3275], ["C", "2i", 0.2267, 0.7691, 0.4517], ["C", "2i", 0.2427, 0.0634, 0.9803], ["C", "2i", 0.3274, 0.7196, 0.5629], ["C", "2i", 0.3444, 0.4735, 0.0845], ["C", "2i", 0.4066, 0.3971, 0.6706], ["C", "2i", 0.4444, 0.855, 0.6787], ["N", "2i", 0.0591, 0.5866, 0.8124], ["N", "2i", 0.0665, 0.4988, 0.3084], ["N", "2i", 0.3147, 0.5686, 0.5604], ["N", "2i", 0.4225, 0.5479, 0.6743], ["H", "2i", 0.0395, 0.6666, 0.1321], ["H", "2i", 0.0827, 0.8573, 0.2547], ["H", "2i", 0.1026, 0.0885, 0.9687], ["H", "2i", 0.129, 0.2832, 0.7867], ["H", "2i", 0.1423, 0.855, 0.4899], ["H", "2i", 0.2482, 0.4151, 0.1257], ["H", "2i", 0.2678, 0.5034, -0.0005], ["H", "2i", 0.2987, 0.0891, 0.904], ["H", "2i", 0.332, 0.1386, 0.0756], ["H", "2i", 0.3304, 0.8469, 0.4277], ["H", "2i", 0.4028, 0.8492, 0.7656], ["H", "2i", 0.4304, 0.9721, 0.6629], ["H", "2i", 0.41, 0.1571, 0.3033], ["H", "2i", 0.4396, 0.3949, 0.0576], ["S", "2i", 0.0173, 0.1661, 0.2778], ["S", "2i", 0.2463, 0.8573, 0.9822], ["S", "2i", 0.2678, 0.2372, 0.5394], ["S", "2i", 0.4734, 0.6634, 0.2009]], "relaxed_in": "r²SCAN+rVV10", "starting_structure": "a measured one from the Crystallography Open Database"}, "values": {"band_gap_eV": 3.28, "gap_type": "indirect", "valence_top_at": "zone-boundary point k = (0.5, 0, 0)", "conduction_bottom_at": "Γ", "least_direct_gap_eV": 3.37, "least_direct_gap_at": "zone-boundary point k = (0.5, 0, −0.5)", "band_gap_with_spin_orbit_eV": 3.28}, "ground_state": {"method": "r²SCAN+rVV10", "program": "dft", "energy_above_hull_meV_per_atom": 224, "band_gap_eV": 2.06, "magnetic_order": "none"}, "notes_on_the_results": {"notes": ["Spin–orbit coupling doesn't change the gap in r²SCAN on this structure, and so is taken not to change HSE06's.", "The remaining notes are on the crystal's structure and ground state.", "Its volume ends 5% smaller than in the measured structure from which it began. The calculation leaves out thermal and zero-point expansion."]}, "run_times": {"this_property": ["HSE06 single point with band energies (64 atoms, 18 k-points, bands at 7 k-points): 89 s on 32 vCPUs (Intel Xeon).", "r²SCAN single point, 2 runs (64 atoms): 6 s (18 k-points) and 16 s (72 k-points) on 16 vCPUs (AMD EPYC).", "r²SCAN single point with band energies, 3 runs (64 atoms, 18 k-points): from 36 s (bands at 67 k-points) to 63 s (bands at 93 k-points) on 16 vCPUs (Intel Xeon), summing to 2.5 min.", "r²SCAN+SOC single point with band energies (64 atoms, 18 k-points, with a search for the band edges over many further k-points): 18 s on 16 vCPUs (AMD EPYC).", "Together these used 98 vCPU-minutes.", "Of these, the runs added for a study of the band edges with spin–orbit coupling (methods run: r²SCAN, r²SCAN+SOC) used 50 vCPU-minutes.", "A calculation may also rest on runs that weren't added for it."]}}